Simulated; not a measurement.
{"formula": "Li3VO4·8H2O", "space_group": "P1", "property": "infrared spectrum", "method": {"name": "r²SCAN+rVV10, from the harmonic vibrations at Γ and the Born charges, with the response to a field in r²SCAN", "program": "dft", "known_error": "In our tests of r²SCAN on 200 measured infrared and Raman lines of 41 crystals, half of the frequencies were within 1.6% and nine in ten within 7%, soft ones worst, but no intensity was compared with a measurement."}, "notes": ["By symmetry, the optical modes are 93A, seen in both Raman and infrared spectra.", "Only a few kinds of bond are examined in naming a mode's motion, so it may also stretch others.", "The lines are at their harmonic, transverse frequencies. Stability away from Γ wasn't calculated. Intensities are areas, averaged over directions and for a mole of the formula as it's written. A relative one has the largest as 100. Only the main shares of the kinetic energy are given.", "Harmonic stretches of bonds to H lie several per cent above the real ones.", "The remaining notes are on the crystal's structure and ground state.", "In a chromate or an alkali metal's vanadate, the gap in r²SCAN+rVV10 can be too wide, as four were by 15 to 23% in our tests."], "caution": "Some of these results are doubtful; see the notes after them.", "structure": {"cell": {"a": 5.859, "b": 6.448, "c": 7.229, "alpha": 88.92, "beta": 89.54, "gamma": 88.95}, "sites": [["Li", "1a", 0, 0, 0], ["Li", "1a", 0.0929, 0.6165, 0.4833], ["Li", "1a", 0.5005, 0.1096, 0.7679], ["V", "1a", 0.5861, 0.4913, 0.2692], ["O", "1a", 0.0109, 0.4978, 0.7251], ["O", "1a", 0.0135, 0.911, 0.4967], ["O", "1a", 0.0862, 0.1641, 0.2063], ["O", "1a", 0.0871, 0.7135, 0.0332], ["O", "1a", 0.166, 0.1067, 0.7874], ["O", "1a", 0.4223, 0.5956, 0.4433], ["O", "1a", 0.523, 0.6169, 0.0643], ["O", "1a", 0.523, 0.2338, 0.25], ["O", "1a", 0.5633, 0.9733, 0.5354], ["O", "1a", 0.5668, 0.4042, 0.7547], ["O", "1a", 0.6655, -0.0041, 0.9816], ["O", "1a", 0.8719, 0.5117, 0.3106], ["H", "1a", 0.0373, 0.5794, 0.8374], ["H", "1a", 0.0469, 0.9996, 0.3866], ["H", "1a", 0.1147, 0.0334, 0.6757], ["H", "1a", 0.1188, 0.2533, 0.7661], ["H", "1a", 0.2513, 0.1968, 0.2172], ["H", "1a", 0.2521, 0.6789, 0.0523], ["H", "1a", 0.4992, 0.482, 0.6482], ["H", "1a", 0.4997, 0.8379, 0.5005], ["H", "1a", 0.538, 0.486, 0.8683], ["H", "1a", 0.541, 0.0693, 0.4269], ["H", "1a", 0.6115, 0.0846, 0.086], ["H", "1a", 0.6153, 0.8529, 0.0143], ["H", "1a", 0.8461, 0.9268, 0.5139], ["H", "1a", 0.8467, 0.4645, 0.73], ["H", "1a", 1.0018, 0.2916, 0.2442], ["H", "1a", 1.0032, 0.6399, 0.1337]], "relaxed_in": "r²SCAN+rVV10", "starting_structure": "a calculated one from the Materials Project"}, "values": {"infrared_active_lines": 93, "strongest_line_cm-1": 3101, "its_intensity_km_per_mol": 6062, "total_intensity_km_per_mol": 44534, "highest_polar_longitudinal_frequency_cm-1": 3350, "lines": [{"frequency_cm-1": 66, "symmetry": "A", "relative_intensity": 0, "raman_active": true, "kinetic_energy": "O 81%", "motion": "shifts H₂O groups"}, {"frequency_cm-1": 85, "symmetry": "A", "relative_intensity": 0, "raman_active": true, "kinetic_energy": "O 83%", "motion": "shifts H₂O groups"}, {"frequency_cm-1": 88, "symmetry": "A", "relative_intensity": 0, "raman_active": true, "kinetic_energy": "O 86%", "motion": "shifts H₂O groups"}, {"frequency_cm-1": 114, "symmetry": "A", "relative_intensity": 0, "raman_active": true, "kinetic_energy": "O 75%", "motion": "shifts H₂O groups"}, {"frequency_cm-1": 127, "symmetry": "A", "relative_intensity": 0, "raman_active": true, "kinetic_energy": "O 91%", "motion": "shifts H₂O groups"}, {"frequency_cm-1": 130, "symmetry": "A", "relative_intensity": 0, "raman_active": true, "kinetic_energy": "O 85%", "motion": "shifts H₂O groups"}, {"frequency_cm-1": 140, "symmetry": "A", "relative_intensity": 0, "raman_active": true, "kinetic_energy": "O 86%", "motion": "shifts H₂O groups"}, {"frequency_cm-1": 154, "symmetry": "A", "relative_intensity": 0, "raman_active": true, "kinetic_energy": "O 74%", "motion": "shifts H₂O groups"}, {"frequency_cm-1": 166, "symmetry": "A", "relative_intensity": 0, "raman_active": true, "kinetic_energy": "O 80%", "motion": "shifts H₂O groups"}, {"frequency_cm-1": 180, "symmetry": "A", "relative_intensity": 0, "raman_active": true, "kinetic_energy": "O 81%", "motion": "shifts H₂O groups"}, {"frequency_cm-1": 195, "symmetry": "A", "relative_intensity": 2, "raman_active": true, "kinetic_energy": "O 77%", "motion": "shifts H₂O groups"}, {"frequency_cm-1": 207, "symmetry": "A", "relative_intensity": 0, "raman_active": true, "kinetic_energy": "O 79%", "motion": "shifts H₂O groups"}, {"frequency_cm-1": 209, "symmetry": "A", "relative_intensity": 0, "raman_active": true, "kinetic_energy": "O 80%", "motion": "shifts H₂O groups"}, {"frequency_cm-1": 215, "symmetry": "A", "relative_intensity": 0, "raman_active": true, "kinetic_energy": "O 81%", "motion": "shifts H₂O groups"}, {"frequency_cm-1": 223, "symmetry": "A", "relative_intensity": 2, "raman_active": true, "kinetic_energy": "O 80%", "motion": "shifts H₂O groups"}, {"frequency_cm-1": 243, "symmetry": "A", "relative_intensity": 1, "raman_active": true, "kinetic_energy": "O 84%", "motion": "shifts H₂O groups"}, {"frequency_cm-1": 246, "symmetry": "A", "relative_intensity": 1, "raman_active": true, "kinetic_energy": "O 83%", "motion": "shifts H₂O groups"}, {"frequency_cm-1": 254, "symmetry": "A", "relative_intensity": 1, "raman_active": true, "kinetic_energy": "O 82%", "motion": "shifts H₂O groups"}, {"frequency_cm-1": 256, "symmetry": "A", "relative_intensity": 1, "raman_active": true, "kinetic_energy": "O 79%", "motion": "shifts H₂O groups"}, {"frequency_cm-1": 264, "symmetry": "A", "relative_intensity": 2, "raman_active": true, "kinetic_energy": "O 84%", "motion": "shifts H₂O groups"}, {"frequency_cm-1": 273, "symmetry": "A", "relative_intensity": 0, "raman_active": true, "kinetic_energy": "O 83%", "motion": "shifts H₂O groups"}, {"frequency_cm-1": 280, "symmetry": "A", "relative_intensity": 0, "raman_active": true, "kinetic_energy": "O 83%", "motion": "shifts H₂O groups"}, {"frequency_cm-1": 292, "symmetry": "A", "relative_intensity": 0, "raman_active": true, "kinetic_energy": "O 87%", "motion": "shifts H₂O groups"}, {"frequency_cm-1": 298, "symmetry": "A", "relative_intensity": 2, "raman_active": true, "kinetic_energy": "O 90%", "motion": "shifts H₂O groups"}, {"frequency_cm-1": 311, "symmetry": "A", "relative_intensity": 1, "raman_active": true, "kinetic_energy": "O 85%", "motion": "shifts H₂O groups"}, {"frequency_cm-1": 323, "symmetry": "A", "relative_intensity": 0, "raman_active": true, "kinetic_energy": "O 87%", "motion": "shifts H₂O groups"}, {"frequency_cm-1": 333, "symmetry": "A", "relative_intensity": 4, "raman_active": true, "kinetic_energy": "O 79%"}, {"frequency_cm-1": 346, "symmetry": "A", "relative_intensity": 1, "raman_active": true, "kinetic_energy": "O 81%", "motion": "shifts H₂O groups"}, {"frequency_cm-1": 352, "symmetry": "A", "relative_intensity": 0, "raman_active": true, "kinetic_energy": "O 92%"}, {"frequency_cm-1": 364, "symmetry": "A", "relative_intensity": 1, "raman_active": true, "kinetic_energy": "O 88%"}, {"frequency_cm-1": 376, "symmetry": "A", "relative_intensity": 1, "raman_active": true, "kinetic_energy": "O 80%"}, {"frequency_cm-1": 390, "symmetry": "A", "relative_intensity": 1, "raman_active": true, "kinetic_energy": "O 79%"}, {"frequency_cm-1": 447, "symmetry": "A", "relative_intensity": 3, "raman_active": true, "kinetic_energy": "Li 73%, O 22%"}, {"frequency_cm-1": 458, "symmetry": "A", "relative_intensity": 3, "raman_active": true, "kinetic_energy": "Li 69%, O 29%"}, {"frequency_cm-1": 461, "symmetry": "A", "relative_intensity": 3, "raman_active": true, "kinetic_energy": "Li 73%, O 22%"}, {"frequency_cm-1": 473, "symmetry": "A", "relative_intensity": 2, "raman_active": true, "kinetic_energy": "Li 71%, O 25%"}, {"frequency_cm-1": 481, "symmetry": "A", "relative_intensity": 0, "raman_active": true, "kinetic_energy": "Li 71%, O 26%"}, {"frequency_cm-1": 492, "symmetry": "A", "relative_intensity": 0, "raman_active": true, "kinetic_energy": "Li 68%, O 28%"}, {"frequency_cm-1": 504, "symmetry": "A", "relative_intensity": 0, "raman_active": true, "kinetic_energy": "Li 71%, O 25%"}, {"frequency_cm-1": 520, "symmetry": "A", "relative_intensity": 2, "raman_active": true, "kinetic_energy": "Li 70%, O 24%"}, {"frequency_cm-1": 529, "symmetry": "A", "relative_intensity": 2, "raman_active": true, "kinetic_energy": "Li 73%, O 24%"}, {"frequency_cm-1": 656, "symmetry": "A", "relative_intensity": 0, "raman_active": true, "kinetic_energy": "H 94%", "motion": "turns H₂O groups"}, {"frequency_cm-1": 663, "symmetry": "A", "relative_intensity": 0, "raman_active": true, "kinetic_energy": "H 96%", "motion": "turns H₂O groups"}, {"frequency_cm-1": 698, "symmetry": "A", "relative_intensity": 1, "raman_active": true, "kinetic_energy": "H 93%", "motion": "turns H₂O groups"}, {"frequency_cm-1": 726, "symmetry": "A", "relative_intensity": 0, "raman_active": true, "kinetic_energy": "H 97%", "motion": "turns H₂O groups"}, {"frequency_cm-1": 737, "symmetry": "A", "relative_intensity": 2, "raman_active": true, "kinetic_energy": "H 94%", "motion": "turns H₂O groups"}, {"frequency_cm-1": 752, "symmetry": "A", "relative_intensity": 4, "raman_active": true, "kinetic_energy": "H 90%", "motion": "turns H₂O groups"}, {"frequency_cm-1": 760, "symmetry": "A", "relative_intensity": 7, "raman_active": true, "kinetic_energy": "H 65%, O 24%", "motion": "turns H₂O groups"}, {"frequency_cm-1": 770, "symmetry": "A", "relative_intensity": 15, "raman_active": true, "kinetic_energy": "O 44%, H 29%, V 26%", "motion": "stretches V–O"}, {"frequency_cm-1": 782, "symmetry": "A", "relative_intensity": 5, "raman_active": true, "kinetic_energy": "H 62%, O 25%", "motion": "turns H₂O groups"}, {"frequency_cm-1": 785, "symmetry": "A", "relative_intensity": 3, "raman_active": true, "kinetic_energy": "H 84%", "motion": "turns H₂O groups"}, {"frequency_cm-1": 797, "symmetry": "A", "relative_intensity": 13, "raman_active": true, "kinetic_energy": "O 44%, H 33%, V 22%", "motion": "stretches V–O"}, {"frequency_cm-1": 814, "symmetry": "A", "relative_intensity": 11, "raman_active": true, "kinetic_energy": "O 47%, H 33%, V 20%", "motion": "stretches V–O"}, {"frequency_cm-1": 829, "symmetry": "A", "relative_intensity": 11, "raman_active": true, "kinetic_energy": "H 79%, O 17%", "motion": "turns H₂O groups"}, {"frequency_cm-1": 836, "symmetry": "A", "relative_intensity": 3, "raman_active": true, "kinetic_energy": "H 83%", "motion": "turns H₂O groups"}, {"frequency_cm-1": 858, "symmetry": "A", "relative_intensity": 6, "raman_active": true, "kinetic_energy": "H 83%", "motion": "turns H₂O groups"}, {"frequency_cm-1": 863, "symmetry": "A", "relative_intensity": 3, "raman_active": true, "kinetic_energy": "O 59%, H 40%"}, {"frequency_cm-1": 899, "symmetry": "A", "relative_intensity": 3, "raman_active": true, "kinetic_energy": "H 94%", "motion": "turns H₂O groups"}, {"frequency_cm-1": 910, "symmetry": "A", "relative_intensity": 1, "raman_active": true, "kinetic_energy": "H 95%", "motion": "turns H₂O groups"}, {"frequency_cm-1": 915, "symmetry": "A", "relative_intensity": 1, "raman_active": true, "kinetic_energy": "H 94%", "motion": "turns H₂O groups"}, {"frequency_cm-1": 930, "symmetry": "A", "relative_intensity": 0, "raman_active": true, "kinetic_energy": "H 96%", "motion": "turns H₂O groups"}, {"frequency_cm-1": 954, "symmetry": "A", "relative_intensity": 0, "raman_active": true, "kinetic_energy": "H 97%", "motion": "turns H₂O groups"}, {"frequency_cm-1": 964, "symmetry": "A", "relative_intensity": 1, "raman_active": true, "kinetic_energy": "H 94%", "motion": "turns H₂O groups"}, {"frequency_cm-1": 974, "symmetry": "A", "relative_intensity": 2, "raman_active": true, "kinetic_energy": "H 97%", "motion": "turns H₂O groups"}, {"frequency_cm-1": 991, "symmetry": "A", "relative_intensity": 4, "raman_active": true, "kinetic_energy": "H 93%", "motion": "turns H₂O groups"}, {"frequency_cm-1": 1007, "symmetry": "A", "relative_intensity": 2, "raman_active": true, "kinetic_energy": "H 95%", "motion": "turns H₂O groups"}, {"frequency_cm-1": 1021, "symmetry": "A", "relative_intensity": 5, "raman_active": true, "kinetic_energy": "H 93%", "motion": "turns H₂O groups"}, {"frequency_cm-1": 1038, "symmetry": "A", "relative_intensity": 3, "raman_active": true, "kinetic_energy": "H 94%", "motion": "turns H₂O groups"}, {"frequency_cm-1": 1082, "symmetry": "A", "relative_intensity": 2, "raman_active": true, "kinetic_energy": "H 96%", "motion": "turns H₂O groups"}, {"frequency_cm-1": 1639, "symmetry": "A", "relative_intensity": 0, "raman_active": true, "kinetic_energy": "H 94%", "motion": "bends H₂O groups"}, {"frequency_cm-1": 1647, "symmetry": "A", "relative_intensity": 2, "raman_active": true, "kinetic_energy": "H 94%", "motion": "bends H₂O groups"}, {"frequency_cm-1": 1656, "symmetry": "A", "relative_intensity": 0, "raman_active": true, "kinetic_energy": "H 94%", "motion": "bends H₂O groups"}, {"frequency_cm-1": 1674, "symmetry": "A", "relative_intensity": 0, "raman_active": true, "kinetic_energy": "H 94%", "motion": "bends H₂O groups"}, {"frequency_cm-1": 1687, "symmetry": "A", "relative_intensity": 2, "raman_active": true, "kinetic_energy": "H 94%", "motion": "bends H₂O groups"}, {"frequency_cm-1": 1694, "symmetry": "A", "relative_intensity": 3, "raman_active": true, "kinetic_energy": "H 94%", "motion": "bends H₂O groups"}, {"frequency_cm-1": 1708, "symmetry": "A", "relative_intensity": 1, "raman_active": true, "kinetic_energy": "H 95%", "motion": "bends H₂O groups"}, {"frequency_cm-1": 1720, "symmetry": "A", "relative_intensity": 1, "raman_active": true, "kinetic_energy": "H 95%", "motion": "bends H₂O groups"}, {"frequency_cm-1": 2984, "symmetry": "A", "relative_intensity": 47, "raman_active": true, "kinetic_energy": "H 92%", "motion": "stretches O–H"}, {"frequency_cm-1": 3015, "symmetry": "A", "relative_intensity": 11, "raman_active": true, "kinetic_energy": "H 93%", "motion": "stretches O–H"}, {"frequency_cm-1": 3019, "symmetry": "A", "relative_intensity": 86, "raman_active": true, "kinetic_energy": "H 93%", "motion": "stretches O–H"}, {"frequency_cm-1": 3062, "symmetry": "A", "relative_intensity": 42, "raman_active": true, "kinetic_energy": "H 94%", "motion": "stretches O–H"}, {"frequency_cm-1": 3070, "symmetry": "A", "relative_intensity": 35, "raman_active": true, "kinetic_energy": "H 94%", "motion": "stretches O–H"}, {"frequency_cm-1": 3088, "symmetry": "A", "relative_intensity": 21, "raman_active": true, "kinetic_energy": "H 92%", "motion": "stretches O–H antisymmetrically"}, {"frequency_cm-1": 3101, "symmetry": "A", "relative_intensity": 100, "raman_active": true, "kinetic_energy": "H 92%", "motion": "stretches O–H antisymmetrically"}, {"frequency_cm-1": 3135, "symmetry": "A", "relative_intensity": 22, "raman_active": true, "kinetic_energy": "H 93%", "motion": "stretches O–H"}, {"frequency_cm-1": 3145, "symmetry": "A", "relative_intensity": 81, "raman_active": true, "kinetic_energy": "H 92%", "motion": "stretches O–H"}, {"frequency_cm-1": 3152, "symmetry": "A", "relative_intensity": 15, "raman_active": true, "kinetic_energy": "H 95%", "motion": "stretches O–H"}, {"frequency_cm-1": 3191, "symmetry": "A", "relative_intensity": 36, "raman_active": true, "kinetic_energy": "H 95%", "motion": "stretches O–H"}, {"frequency_cm-1": 3238, "symmetry": "A", "relative_intensity": 4, "raman_active": true, "kinetic_energy": "H 96%", "motion": "stretches O–H symmetrically"}, {"frequency_cm-1": 3261, "symmetry": "A", "relative_intensity": 23, "raman_active": true, "kinetic_energy": "H 93%", "motion": "stretches O–H"}, {"frequency_cm-1": 3294, "symmetry": "A", "relative_intensity": 31, "raman_active": true, "kinetic_energy": "H 94%", "motion": "stretches O–H"}, {"frequency_cm-1": 3298, "symmetry": "A", "relative_intensity": 10, "raman_active": true, "kinetic_energy": "H 94%", "motion": "stretches O–H"}, {"frequency_cm-1": 3337, "symmetry": "A", "relative_intensity": 4, "raman_active": true, "kinetic_energy": "H 96%", "motion": "stretches O–H symmetrically"}]}, "ground_state": {"method": "r²SCAN+rVV10", "program": "dft", "energy_above_hull_meV_per_atom": 0, "magnetic_order": "none"}, "notes_on_the_results": {"notes": ["The second strongest line, at 3019 cm⁻¹, is 86% as strong as the strongest, so a small error could make them change places.", "The Born charges, as means over directions and each element's atoms, are 1.03 for Li, 3.17 for V, −1.42 for O and 0.67 for H. A line's dipole needn't follow from the mean Born charges, since their principal values run from −3.25 to −0.72 for O and from 0.15 to 1.69 for H."]}, "run_times": {"this_property": ["r²SCAN+rVV10 finite-difference Γ-point phonons with their ground state (32 atoms, 36 k-points): 9.9 min on 16 vCPUs (AMD EPYC).", "r²SCAN DFPT permittivity and Born charges with their ground state (32 atoms, 36 k-points, further k-points of its own for the field's response): 15 s on 16 vCPUs (AMD EPYC).", "Together these used 2.7 vCPU-hours."]}}